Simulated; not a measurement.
{"formula": "C8H26Br6O4S4Te", "space_group": "P-1", "property": "spin–orbit splittings at the band edges", "method": {"name": "r²SCAN with spin–orbit coupling", "program": "dft", "known_error": "In our tests on 11 semiconductors with no atom heavier than tellurium, r²SCAN's split-off energies were typically 5% under the measured ones (in Carrier and Wei, arXiv:cond-mat/0403409), while its gaps are usually too narrow, and its spin splittings have had only one test against measurement (Sakano et al., arXiv:1205.3005)."}, "notes": ["The bands, and so the gap, were made self-consistent with spin–orbit coupling, with no atom moved.", "The crystal has an inversion, which with time reversal keeps every level twofold, so no band's spins are split.", "Coordinates of k are in the reciprocal axes of the conventional cell.", "The remaining notes are on the crystal's structure and ground state.", "In a crystal of molecules, the gap in r²SCAN+rVV10 was typically 35 to 45% narrower than by G₀W₀ in our tests.", "With spin–orbit coupling a gap in r²SCAN+rVV10 is usually too narrow, so it needn't be nearer the real one than the gap without."], "structure": {"cell": {"a": 7.98, "b": 9.159, "c": 10.441, "alpha": 66, "beta": 70.81, "gamma": 66.08}, "sites": [["C", "2i", 0.0233, 0.7016, 0.5413], ["C", "2i", 0.246, 0.4827, 0.9185], ["C", "2i", 0.2781, 0.0188, 0.4731], ["C", "2i", 0.4843, 0.2764, 0.762], ["H", "2i", 0.0471, 0.7697, 0.4271], ["H", "2i", 0.0743, 0.5661, 0.5601], ["H", "2i", 0.088, 0.7323, 0.6002], ["H", "2i", 0.1426, 0.4886, 0.8679], ["H", "2i", 0.1925, 0.9752, 0.4431], ["H", "2i", 0.2121, 0.5981, 0.9417], ["H", "2i", 0.2482, -0.0061, 0.5885], ["H", "2i", 0.2615, 0.3743, 1.0156], ["H", "2i", 0.3633, 0.3056, 0.7186], ["H", "2i", 0.4254, 0.9611, 0.4334], ["H", "2i", 0.3853, 0.7501, 0.3144], ["H", "2i", 0.4903, 0.1701, 0.8606], ["H", "2i", 0.4585, 0.3525, 0.39], ["O", "2i", 0.3044, 0.2997, 0.4651], ["O", "2i", 0.4228, 0.6027, 0.66], ["Te", "1a", 0, 0, 0], ["S", "2i", 0.2225, 0.2418, 0.3871], ["S", "2i", 0.4671, 0.4536, 0.8022], ["Br", "2i", 0.0252, 0.6937, 0.1992], ["Br", "2i", 0.1068, 0.0939, 0.1685], ["Br", "2i", 0.3663, 0.8751, 0.8776]], "relaxed_in": "r²SCAN+rVV10", "starting_structure": "a measured one from the Crystallography Open Database"}, "values": {"r²SCAN_gap_without_the_coupling_eV": 2.9, "r²SCAN_gap_with_the_coupling_eV": 2.62, "valence_top_at": "Γ", "conduction_bottom_at": "Γ", "valence_spin_splitting_meV": 0, "valence_spin_splitting_coefficient_α_eV_Å": 0, "conduction_split_off_energy_eV": 0.52, "conduction_spin_splitting_meV": 0, "conduction_spin_splitting_coefficient_α_eV_Å": 0}, "ground_state": {"method": "r²SCAN+rVV10", "program": "dft", "energy_above_hull_meV_per_atom": 95, "magnetic_order": "none"}, "notes_on_the_results": {"notes": ["Without the coupling, the conduction edge at the zone-boundary point k = (0, 0.5, 0.5) has three levels within 266 meV. With it, the second pair of levels there lies 492 meV higher than the first, and the third 627 meV higher. That fits one threefold level which the crystal field has split, with a split-off energy of 518 meV, though the levels' orbitals weren't examined.", "Without the coupling, the valence edge isn't a threefold level that lies clear of the other bands, so it gets no split-off energy."]}, "run_times": {"this_property": ["r²SCAN single point, 2 runs (49 atoms): 10 s (3×3×3 k-mesh) and 31 s (80 k-points) on 16 vCPUs (Intel Xeon).", "r²SCAN single point with band energies, 2 runs (49 atoms, 3×3×3 k-mesh): 29 s (bands at 93 k-points) and 43 s (bands at 53 k-points) on 16 vCPUs (Intel Xeon).", "r²SCAN+SOC single point with band energies (49 atoms, 3×3×3 k-mesh, with a search for the band edges over many further k-points): 39 s on 16 vCPUs (Intel Xeon).", "Together these used 41 vCPU-minutes."]}}